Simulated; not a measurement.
{"formula": "LaRu2Al3", "space_group": "Cmcm", "property": "relaxed structure and formation energy", "method": {"name": "r²SCAN", "program": "dft", "known_error": "On alloys and other crystals with few anions or none in our tests, it missed measured formation enthalpies by 0.05 eV per atom and volumes by 1.5% on average. Its competing phases and elements may have used any of our builds. Put on one zero, their energies agreed within 0.13 meV per atom in nine of ten, but about one magnetic run in fifty ended in another state."}, "notes": ["A learned potential took the relaxation's first steps, and DFT finished it. No distortion of lower symmetry was looked for, except any that an order of spins or orbitals brings, so the crystal may be unstable against one.", "The hull is built from a list of measured and predicted phases of these elements, in the same method. Most of those were relaxed by a learned potential and then loosely by DFT, which in a few left the potential's cell as it was.", "In our tests the cohesive energies of 22 transition metals missed by 0.4 eV per atom on average, and a compound carries its elements' errors in proportion.", "The states at the Fermi level are averaged over about 0.1 eV.", "A label such as Al1 counts that element's sites, in the structure's order.", "The formation energy is relative to double hcp La, hcp Ru and fcc Al.", "Our list of phases has no other structure of this formula, so none was compared."], "values": {"formation_energy_eV_per_atom": -0.582, "energy_above_hull_meV_per_atom": 88, "cohesive_energy_eV_per_atom": 5.13, "band_gap_eV": 0.0, "states_at_fermi_level_per_eV_per_atom": 0.64, "unenhanced_sommerfeld_coefficient_mJ_per_K2_per_mol_of_atoms": 1.51, "density_g_per_cm3": 6.29, "volume_Å3_per_atom": 18.56, "magnetic_order": "none", "dimensions_of_bonding": 3, "is_polar": false, "nearest_neighbours_Å": {"Ru–Al": 2.48, "La–Al": 3.1}, "neighbours": {"La": "11 Al at 3.10 to 3.66 Å, 8 Ru (4 at 3.51 and 4 at 3.66 Å) and 2 La at 3.73 Å", "Ru": "6 Al (2 at 2.48, 2 at 2.52 and 2 at 2.59 Å), 2 Ru at 2.86 Å and 2 La at 3.51 Å", "Al1": "4 Ru at 2.52 Å, 4 Al (2 at 2.61 and 2 at 2.97 Å) and 3 La (1 at 3.10 and 2 at 3.66 Å)", "Al2": "4 Ru (2 at 2.48 and 2 at 2.59 Å), 3 Al (1 at 2.61 and 2 at 3.11 Å) and 4 La (1 at 3.22, 2 at 3.49 and 1 at 3.51 Å)"}, "lowest_mixture_of_other_formulas": [{"formula": "RuAl2", "space_group": "Fddd", "share_of_atoms": 0.5, "formation_energy_eV_per_atom": -0.769, "structure_is_from": "the Materials Project"}, {"formula": "La5Ru3Al2", "space_group": "I2_13", "share_of_atoms": 0.333, "formation_energy_eV_per_atom": -0.475, "structure_is_from": "the Materials Project"}, {"formula": "Ru2Al3", "space_group": "I4/mmm", "share_of_atoms": 0.167, "formation_energy_eV_per_atom": -0.766, "structure_is_from": "the Materials Project"}], "energy_above_that_mixture_meV_per_atom": 88}, "structure": {"cell": {"a": 10.003, "b": 7.784, "c": 5.72}, "sites": [["La", "4c", 0, 0.1539, 0.25], ["Ru", "8e", 0.2969, 0, 0], ["Al", "4c", 0, 0.5521, 0.25], ["Al", "8g", 0.1932, 0.7773, 0.25]], "relaxed_in": "r²SCAN", "before_relaxation": {"source": "a calculated one from the Alexandria database", "space_group": "Cmcm", "cell": {"a": 9.818, "b": 7.915, "c": 5.768}, "sites": [["La", "4c", 0, 0.1491, 0.25], ["Ru", "8e", 0.291, 0, 0], ["Al", "4c", 0, 0.541, 0.25], ["Al", "8g", 0.1891, 0.7757, 0.25]]}}, "notes_on_the_results": {"notes": ["No lower state came from starting with parallel or opposed spins. The first, coarse run had moments, which died in the relaxation."]}, "run_times": {"relaxation_and_ground_state": ["The learned potential PET-MAD, first guess at the structure, which DFT may not use (12 atoms): 13 s on 4 vCPUs (AMD EPYC).", "r²SCAN single point, 8 runs (12 atoms): from 8 s (144 k-points, light settings) to 26 s (144 k-points, spin-polarised, light settings) on 4 vCPUs (AMD EPYC), summing to 2.3 min.", "r²SCAN single point, 4 runs: from 5 s (12 atoms, 144 k-points, spin-polarised, light settings) to 12 s (24 atoms, 75 k-points, spin-polarised, light settings) on 16 vCPUs (AMD EPYC), summing to 37 s.", "r²SCAN relaxation, 2 runs (12 atoms, 180 k-points, spin-polarised, 12 steps): 40 to 43 s each on 16 vCPUs (AMD EPYC).", "r²SCAN single point with band energies (12 atoms, 200 k-points, bands at 197 k-points): 10 s on 16 vCPUs (AMD EPYC).", "Together these used 45 vCPU-minutes."]}}